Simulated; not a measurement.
{"formula": "Cr2S3", "space_group": "P2_1/m", "property": "altermagnetism and spin splitting", "method": {"name": "r²SCAN", "program": "dft", "known_error": "Its classing of a given order agreed with a second analysis for all 137 antiferromagnets in our tests, so it is as sure as the calculated order and structure."}, "notes": ["The remaining notes are on the crystal's structure and ground state.", "r²SCAN can choose the wrong magnetic order, or give one to a crystal that really has none."], "caution": "The crystal's structure or ground state is in some doubt; see the notes after the results.", "values": {"is_altermagnet": false, "largest_spin_moment_within_a_sphere_μB": 2.71}, "measured": ["Measured on Cr2S3 (hexagonal): ordered moment 2.1 μB (for Cr, neutron diffraction).", "Measured on Cr2S3 (β, R-3): ordered moment 1.82 μB (for Cr, 4.2 K, Cr III site)."], "structure": {"cell": {"a": 6.011, "b": 3.449, "c": 8.68, "beta": 102.9}, "sites": [["Cr", "2e", 0.1369, 0.25, 0.1595], ["Cr", "2e", 0.2728, 0.25, 0.5109], ["S", "2e", 0.5232, 0.25, 0.334], ["S", "2e", 0.7715, 0.25, 0.9963], ["S", "2e", 0.962, 0.25, 0.652]], "relaxed_in": "r²SCAN", "starting_structure": "a calculated one from the Alexandria database"}, "ground_state": {"method": "r²SCAN", "program": "dft", "energy_above_hull_meV_per_atom": 13, "magnetic_order": "antiferromagnetic"}, "notes_on_the_results": {"notes": ["In the calculated order, spins are opposed in all of the Cr1–Cr2 pairs at 2.98 Å and in all of the Cr2–Cr2 pairs at 3.27 Å. An element's sites are numbered as they come in the structure. The real crystal's pattern can be another.", "It isn't an altermagnet, since a translation takes one spin's atoms to the other's, which makes the two spins' bands the same at every k-point. None of the orders that were searched is one.", "The remaining notes are on the crystal's structure and ground state.", "The crystal lies 13 meV per atom above another structure of this formula, a measured one (COD 9007441) in space group R-3.", "Against the structure on which the magnetic orders were first compared, the lowest one's relaxation strains the crystal by up to 1.2% and shifts atoms by up to 0.08 Å.", "Without a U, the gap in r²SCAN of a compound with moments on an open d shell can be several times too narrow."]}}